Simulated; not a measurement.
{"step": "cyclo[CH2CH2CHCHCH]* → CpH* + H*", "abbreviations": {"CpH": "cyclopentadiene, C5H6"}, "face": "RuAl(110)", "about": "Part of a network of reactions for the thermal atomic layer deposition of RuAl on itself. The slab was cut from the crystal at rev-vdW-DF2's lattice (a = 2.993 Å), and is 6.3 Å thick, with its lowest 50% of atoms held and Al and Ru outermost. In rev-vdW-DF2 its surface energy is 42% above that of the lowest face that was tried, (100), at chemical potentials midway between those of the film's equilibria with its two neighbouring solids. In rev-vdW-DF2's tests of this slab with Cl, CO and an adatom, a finer k-mesh than the energies' moved an energy of adsorption by up to 0.007 eV (0.4%), a wider cell (where the site was the same) by 0.01 eV (0.6%), and more held layers by 0.05 eV (2.7%), where the percentages are of those energies' mean size. The clean slab has no moment in rev-vdW-DF2, but r²SCAN+rVV10 has a magnetic state that is 1 meV an atom lower, which isn't used.", "method": "Plane-wave PAW DFT in our DFT code. rev-vdW-DF2 made the structures and vibrations, from starts that learned potentials proposed, and r²SCAN+rVV10, optB88-vdW and RPBE are single points on those structures. optB88-vdW is close kin to rev-vdW-DF2, so their agreement shows little, and RPBE has no dispersion, so it binds large fragments too weakly. A star marks what is adsorbed. Each fragment is alone in its cell on a clean face, where a film that grows is crowded and rough. Energies are electronic, with no zero-point energy unless they say so. The slab is Al32Ru32, with its lowest 32 atoms held, in a cell of 1.01 nm² by 22.5 Å, with a dipole correction. Its k-mesh is 2×2 shifted for structures and 3×3 for energies, which are extrapolated from a Gaussian smearing of 0.2 eV. Each energy had a search for lower electronic states. rev-vdW-DF2's also tested for a magnet, and the other methods have spin only where it found one. Wavenumbers are with the slab held still, so by the reduced mass the stretch of a bond to one of its atoms is too low, by up to about half where that atom is much the lighter. Reactants and products are each at their lowest found, and apart, from runs that aren't among those timed here. Atoms count as bonded within 1.22 times the sum of their covalent radii plus 0.1 Å, and hollows of different stacking aren't told apart.", "search": "The learned potential PET-MAD began 18 scans and 40 guesses with the bonds half made, and refined the lowest, which it also tried at 24 other places. Another learned potential climbed from 32 copies of the lowest tops. DFT tried 2 of the lowest paths, and a lower one may exist. Moves between sites and conformers are taken to be faster than the step. One calculator jumped between all these structures, which is the likely cause of any warning on its trajectory's energy.", "known_errors": ["Against 15 barriers of small molecules on Ru, Rh, Ir and NiAl, derived from measurements (three are those of functionals that match molecular beams, one of them RPBE), the mean absolute error was 0.41 eV (46% of the mean size) in rev-vdW-DF2, 0.50 (55%) in r²SCAN+rVV10, 0.35 (39%) in optB88-vdW and 0.16 (18%) in RPBE. On average rev-vdW-DF2 put the 7 from the gas 0.56 eV (77%) too low, the 5 splittings on the surface 0.29 eV (31%) too low and the 3 recombinations 0.28 eV (22%) too high. In rev-vdW-DF2, 29 differences between them of over 0.2 eV (0.87 on average) were 58% off, and 86% had the right sign. So rev-vdW-DF2 missed our pass mark (0.2 eV and 25%, with differences under 50% off and 85% right in sign). RPBE met it. Trends between faces are barely tested. No measured case had a halogen, a precursor or a large ligand, or was on Mo or a silicide.", "A random 162 steps were searched again on PET-MAD alone, about three times as hard and from another seed. In rev-vdW-DF2 its top was over 0.1 eV lower (about 14% of a typical barrier) in 24, and that much higher in 11. Only 10 of the lower ones were converged saddles that lead to the products, and those were at most 0.5 eV lower.", "As a test of the program alone, VASP made r²SCAN+rVV10 single points on the same structures for 1099 steps of smaller fragments without spin. Its barriers differed from our DFT code's by a mean 0.004 eV (0.6% of their mean size), and by at most 0.03."], "outcome": "The top is a saddle that was converged on DFT's forces, with a negative curvature along its mode. DFT relaxations from its two sides gave the structures before and after it. Those could stop at 0.05 eV/Å, so either may be a shelf and no true minimum.", "top_above_the_reactants_eV": {"rev-vdW-DF2": 0.12, "r²SCAN+rVV10": 0.09, "optB88-vdW": 0.17, "RPBE": 0.23, "range": "0.14 eV, 92% of their mean size (0.08 eV without RPBE)"}, "reaction_energy_eV": {"rev-vdW-DF2": -0.49, "r²SCAN+rVV10": -0.52, "optB88-vdW": -0.44, "RPBE": -0.35, "range": "0.17 eV, 38% of their mean size (0.08 eV without RPBE)", "signs": "agree"}, "rates": {"about": "By transition-state theory, at kT/h over the highest in free energy of the top and the two sides, with no tunnelling, diffusion or count of equivalent paths. Where two fragments meet, a constant is per site, and is to be multiplied by both coverages. The adsorbate's atoms vibrate harmonically on a rigid slab, with imaginary modes and those under 50 cm⁻¹ raised to that, which understates the entropy of what is loosely bound.", "°C": [200, 300, 400], "forward": {"rev-vdW-DF2_zero_point_change_to_the_top_eV": -0.11, "rev-vdW-DF2_prefactor_over_the_top_at_300_°C_per_s": "3.5e+12", "log10_rate_constant_per_s": {"rev-vdW-DF2": [12.4, 12.5, 12.5], "r²SCAN+rVV10": [12.6, 12.7, 12.7], "optB88-vdW": [11.8, 12.0, 12.1], "RPBE": [11.2, 11.4, 11.7], "range": [1.4, 1.3, 1.0], "range_without_RPBE": [0.8, 0.7, 0.6]}}, "backward": {"rev-vdW-DF2_zero_point_change_to_the_top_eV": 0.0, "rev-vdW-DF2_prefactor_over_the_top_at_300_°C_per_s": "5.4e+12", "log10_rate_constant_per_s": {"rev-vdW-DF2": [6.2, 7.4, 8.2], "r²SCAN+rVV10": [6.1, 7.3, 8.1], "optB88-vdW": [6.1, 7.3, 8.1], "RPBE": [6.5, 7.6, 8.4], "range": [0.4, 0.3, 0.3], "range_without_RPBE": [0.1, 0.1, 0.1]}}}, "in_rev-vdW-DF2": {"apart": {"cyclo[CH2CH2CHCHCH]*": "C to 1 Ru (×2); C to 2 Ru; H to 1 Ru", "CpH*": "C to 1 Ru (×4)", "H*": "H to 2 Ru"}, "along_the_path": {"before": {"eV_against_the_top_on_the_structures_mesh": -0.07, "parting_C5–H6_Å": 1.22, "bonded": "C to 1 Ru (×3); C to 1 Al and 1 Ru; H to 1 Ru"}, "top": {"eV_against_the_top_on_the_structures_mesh": 0.0, "parting_C5–H6_Å": 1.53, "bonded": "C to 1 Ru (×3); C to 1 Al and 1 Ru; H to 1 Ru"}, "after": {"eV_against_the_top_on_the_structures_mesh": -0.6, "parting_C5–H6_Å": 2.47, "bonded": "C to 1 Ru (×4); H to 2 Ru"}}, "at_the_top": {"bonds_to_the_slab_Å": {"C1–Ru(s)": [2.23], "C3–Ru(s)": [2.27], "C3–Al(s)": [2.49], "C5–Ru(s)": [2.26], "H6–Ru(s)": [1.67], "C11–Ru(s)": [2.21]}, "own_bonds_Å": {"C1–C3": 1.5, "C3–C5": 1.45, "C5–C8": 1.53, "C1–C11": 1.44, "C8–C11": 1.53}, "bader_charge_e": -0.63, "bader_charges_e": {"C1": -0.2, "C3": -0.24, "C5": -0.08, "C8": 0.04, "C11": -0.13}, "work_function_eV": {"clean": 4.91, "with_it": 4.13}, "d_band_centre_of_the_bonded_atoms_when_clean_eV": -0.83, "largest_move_of_a_slab_atom_Å": 0.25, "wavenumbers_cm-1": "629i 85 136 160 264 345 358 412 482 579 706 713 806 858 884 908 926 942 961 1041 1048 1106 1149 1203 1242 1264 1296 1347 1427 1812 2879 2902 3026 3037 3050 3073", "structure_Å": "C1 0.00 0.00 2.07; H2 -0.34 0.97 2.43; C3 -0.95 -1.16 2.05; H4 -1.98 -1.01 2.39; C5 -0.22 -2.36 2.43; H6 -0.15 -3.51 1.42; H7 -0.73 -3.07 3.09; C8 1.19 -1.93 2.82; H9 1.24 -1.90 3.93; H10 1.98 -2.64 2.50; C11 1.33 -0.50 2.30; H12 2.07 0.14 2.77; Ru(s) 1.14 -0.01 0.15; Al(s) -1.48 0.02 -0.07; Ru(s) -0.65 -2.46 0.22"}}, "run_times": ["a search for a fragment's poses with the learned potential PET-MAD (76 atoms): 424 s on 16 vCPUs (Intel Xeon).", "a search for a step's saddles with the learned potential PET-MAD (76 atoms): 440 s on 16 vCPUs (Intel Xeon).", "rev-vdW-DF2 search for a saddle and its ends in our DFT code, with the learned potential PET-MAD choosing the steps (76 atoms): 348 s on 16 vCPUs (Intel Xeon).", "rev-vdW-DF2 relaxation of a slab in our DFT code (64 atoms): 22 s on 16 vCPUs (AMD EPYC).", "rev-vdW-DF2 single point on a slab in our DFT code, with a search for lower electronic states, 3 runs (64 to 76 atoms): 40 to 566 s each on 16 vCPUs (Intel Xeon).", "r²SCAN+rVV10 single point on a slab in our DFT code, with a search for lower electronic states, 2 runs (64 to 76 atoms): 60 to 81 s each on 16 vCPUs (AMD EPYC).", "optB88-vdW single point on a slab in our DFT code, with a search for lower electronic states, 2 runs (64 to 76 atoms): 39 to 61 s each on 16 vCPUs (AMD EPYC, Intel Xeon).", "RPBE single point on a slab in our DFT code, with a search for lower electronic states, 2 runs (64 to 76 atoms): 22 to 30 s each on 16 vCPUs (Intel Xeon).", "searches for saddles and their ends with a learned potential, and not DFT (76 atoms): 10 s on one shared H100.", "rev-vdW-DF2 force constants of an adsorbate by finite differences in our DFT code, 2 runs (76 atoms): 357 to 460 s each on 16 vCPUs (AMD EPYC, Intel Xeon)."]}